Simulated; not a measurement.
{"formula": "NbVMo2", "space_group": "Pmma", "property": "electric field gradients and quadrupole couplings", "method": {"name": "r²SCAN", "program": "dft", "known_error": "In our tests on 74 crystals, 83 quadrupole couplings of various elements lay typically 10% from the measured ones, and within 25% four times in five, though small ones can be far off."}, "notes": ["The gradients are for atoms at rest. Vzz is the tensor's principal value of largest size. A coupling is the size of eQVzz/h, for the isotope's tabulated quadrupole moment Q (Stone, IAEA, INDC(NDS)-0833, 2021). A site's number counts its element's sites in the structure's order."], "caution": "Some of these results are doubtful; see the notes after them.", "structure": {"cell": {"a": 4.464, "b": 3.151, "c": 8.823}, "sites": [["Nb", "2e", 0.25, 0, 0.1306], ["V", "2e", 0.25, 0, 0.6193], ["Mo", "2f", 0.25, 0.5, 0.3847], ["Mo", "2f", 0.25, 0.5, 0.8663]], "relaxed_in": "r²SCAN", "starting_structure": "a calculated one from the Alexandria database"}, "values": {"sites": {"Nb": {"Vzz_1e21_V_per_m2": -1.18, "asymmetry": 0.19, "Vzz_axis": "along c", "isotope": "93Nb", "quadrupole_coupling_size_MHz": 9.1, "highest_NQR_line_MHz": 1.51}, "V": {"Vzz_1e21_V_per_m2": null}, "Mo1": {"Vzz_1e21_V_per_m2": -2.61, "asymmetry": 0.94, "isotope": "95Mo", "quadrupole_coupling_size_MHz": 1.39, "highest_NQR_line_MHz": 0.37}, "Mo2": {"Vzz_1e21_V_per_m2": 2.28, "asymmetry": 0.44, "isotope": "95Mo", "quadrupole_coupling_size_MHz": 1.21, "highest_NQR_line_MHz": 0.352}}}, "ground_state": {"method": "r²SCAN", "program": "dft", "energy_above_hull_meV_per_atom": 27, "magnetic_order": "none"}, "notes_on_the_results": {"notes": ["In 10²¹ V/m², Vzz comes out as +0.17 (asymmetry 0.63) at V. That isn't given as a value, since it changes much with the k-points.", "At Nb, a coarser mesh of k-points changes the gradient by 17%.", "By Löwdin's projections, Nb's d orbitals hold 4.33 electrons, and dxy + dx²−y² − (dxz + dyz)/2 − dz² is +0.01, with z along the axis of Vzz. These counts move charge from anions to cations, so they compare only between sites with like neighbours, and to about 0.03 electron. A positive imbalance makes Vzz more positive, but uneven p orbitals, which aren't counted, often outweigh it.", "At Mo1 and Mo2, a coarser mesh of k-points may change the gradient by up to a quarter, or by 0.04 × 10²¹ V/m² where it is small.", "Where the asymmetry is near 1, Vzz's sign and axis say little."]}, "run_times": {"this_property": ["r²SCAN single point with electric field gradients, 2 runs (8 atoms): 13 s (1,400 k-points) and 23 s (3,192 k-points) on 16 vCPUs (AMD EPYC).", "r²SCAN single point (8 atoms, 704 k-points): 29 s on 4 vCPUs (AMD EPYC).", "Together these used 12 vCPU-minutes."]}}